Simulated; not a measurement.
{"formula": "Ga3Pu(BO3)4", "space_group": "C2", "property": "magnetic ground state among collinear orders", "method": {"name": "r²SCAN+U (U = 1 eV on Pu)", "program": "dft", "known_error": "Our tests don't give its error for the magnetic order of a compound of Np or Pu, and it can choose the wrong order, or give one to a crystal that really has none."}, "notes": ["The moments are spins alone, and a site's is that within a sphere whose radius is about 0.4 of its atom's shortest bond.", "The values with spin–orbit coupling rest on a further run, with no atom moved and the spins started along c. All the others leave it out. A small change in an actinide's spin doesn't show that the coupling matters little.", "The moments on plutonium are the spins alone, without the orbital moment, which opposes the spin and is usually as large or larger. The real moments on plutonium, and their order, may be quite different, or they may vanish. With five 5f electrons plutonium's real moment is about 1 μB at most, and with six it is zero, so a larger spin here doesn't mean a larger real moment.", "With spin–orbit coupling a gap in r²SCAN+U is usually too narrow, so it needn't be nearer the real one than the gap without."], "caution": "Some of these results are doubtful; see the notes after them.", "values": {"magnetic_order": "ferromagnetic", "kind_of_order_is_decided_in_this_method": false, "net_moment_μB_per_formula_unit": 5.0, "magnetisation_T": 0.3, "site_moments_μB": {"Pu": 4.45}, "with_spin_orbit": {"sizes_of_spin_moments_μB": {"Pu": 4.29}, "net_spin_moment_μB_per_formula_unit": 4.85}, "without_it_on_the_same_k_points": {"sizes_of_spin_moments_μB": {"Pu": 4.45}, "net_spin_moment_μB_per_formula_unit": 5.0}, "list_of_orders": [{"order": "parallel spins", "energy_meV_per_magnetic_atom": 0}, {"order": "spins opposed in none of the Pu–Pu pairs at 6.02 Å and half at 6.04 Å", "energy_meV_per_magnetic_atom": 0.3}, {"order": "spins opposed in all of the Pu–Pu pairs at 6.02 Å and none at 6.04 Å", "energy_meV_per_magnetic_atom": 0.7}, {"order": "spins opposed in all of the Pu–Pu pairs at 6.02 Å and half at 6.04 Å", "energy_meV_per_magnetic_atom": 0.8}]}, "structure": {"cell": {"a": 7.36, "b": 9.578, "c": 6.02, "beta": 112.5}, "sites": [["Ga", "2a", 0, 0, 0], ["Ga", "4c", 0.2259, 0.3257, 0.5588], ["Pu", "2a", 0, 0.5384, 0], ["B", "2b", 0, 0.0516, 0.5], ["B", "2b", 0, 0.6064, 0.5], ["B", "4c", 0.224, 0.2713, 0.0578], ["O", "2b", 0, 0.1961, 0.5], ["O", "2b", 0, 0.4615, 0.5], ["O", "4c", 0.0721, 0.9786, 0.3527], ["O", "4c", 0.0903, 0.673, 0.3685], ["O", "4c", 0.1748, 0.3429, 0.2231], ["O", "4c", 0.2051, 0.1307, 0.0236], ["O", "4c", 0.2103, 0.8504, 0.0892]], "relaxed_in": "r²SCAN+U (U = 1 eV on Pu)", "starting_structure": "a calculated one from the Alexandria database"}, "ground_state": {"method": "r²SCAN+U", "program": "dft", "energy_above_hull_meV_per_atom": 7}, "notes_on_the_results": {"notes": ["By their coarse meshes of k-points, the list's energies can be several meV off.", "The lowest orders that were compared lie within 1 meV per magnetic atom of each other, so in this method the crystal would order only below about 10 K, if at all, unless other pairs of spins couple more strongly.", "The crystal's relaxation began in space group R32 with 20 atoms in the primitive cell, and didn't keep that symmetry.", "The magnetic order is undecided, since the lowest states are too close to rank with confidence. One of them has opposed spins and no net moment, and the values are for another. The pairs that O bridges at over 140° are Pu–O–Pu at 6.02 Å (153°).", "This is the lowest state found from six collinear starts. The list's distances and energies, per Pu, are from rougher runs with fewer k-points, on the structure relaxed from parallel spins. With the full k-points, and relaxed only where that promised a gain, the best other state lies 0.2 meV per Pu higher. In the rougher runs, an opposed order at +0.8 meV per Pu has a gap in r²SCAN+U that is 0.07 eV wider than parallel spins'. The list leaves out further states, from +0.8 up.", "The electrons with a U may settle in several states, and this is the lowest that a search found in this cell. The orbitals with a U have less symmetry than the starting structure, and the atoms were free to follow. An order of f orbitals can distort a crystal far more here than it really does."]}}